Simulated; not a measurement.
{"formula": "CuSiO3·H2O", "space_group": "R-3", "property": "the elastic constants, and the bulk, shear and Young's moduli", "method": {"name": "small strains, starting from the crystal as relaxed in r²SCAN+U (U = 3 eV on Cu)", "program": "our DFT code", "run_in": "r²SCAN+U", "as_run": ["Our DFT code strained the relaxed crystal, in r²SCAN+U."], "in_general": "The cell is strained slightly along each independent direction, its atoms are relaxed, and the elastic constants are read from the stresses, in the ground state's own method and magnetic order. The moduli are Hill's means for a dense polycrystal at 0 K. They say how a perfect crystal gives at first, and nothing of when it yields or breaks. Our DFT code, VASP or ABINIT gives the forces and stresses, and our own scripts fit the constants to them. Outside our DFT code they also relax the atoms, and they correct VASP's stress for its cutoff."}, "notes": ["Our DFT code strained the relaxed crystal, in r²SCAN+U."], "structure": {"cell": {"a": 14.592, "c": 7.744}, "sites": [["Cu", "18f", 0.0009, 0.4055, 0.4337], ["H", "18f", 0.0281, 0.153, 0.9538], ["H", "18f", 0.0621, 0.8846, 0.1907], ["Si", "18f", 0.0408, 0.8243, 0.5417], ["O", "18f", 0.0189, 0.7195, 0.4367], ["O", "18f", 0.0441, 0.8611, 0.0713], ["O", "18f", 0.0674, 0.5593, 0.3829], ["O", "18f", 0.072, 0.1803, 0.4158]], "relaxed_in": "r²SCAN+U (U = 3 eV on Cu)", "starting_structure": "a measured one from the Crystallography Open Database"}, "values": {"bulk_modulus_in_GPa": 99, "shear_modulus_in_GPa": 44, "Young's_modulus_in_GPa": 115}, "notes_on_the_results": {"notes": ["Elastic constants in GPa (atoms relaxed under strains of about 1%, x along a and y in the plane of a and b): C₁₁ = 159, C₁₂ = 73.4, C₁₃ = 61.6, C₃₃ = 177, C₄₄ = 44.0, C₁₄ = 11.0, C₁₅ = 5.6.", "A polycrystal, by Hill's mean: bulk modulus 98.7 GPa, shear modulus 44.2 GPa, Young's modulus 115 GPa, Poisson's ratio 0.31."]}, "run_times": {"this_calculation": ["Our DFT code, r²SCAN+U relaxation in a fixed cell for the elastic constants, 5 runs (96 atoms, 3×3×3 k-mesh, spin-polarised, 6 steps): 2.9 to 3.6 min each on 16 vCPUs, summing to 17 min."]}}